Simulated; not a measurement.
{"formula": "Y3Sc2", "space_group": "C2/c", "property": "plasma frequency and Fermi velocity", "method": {"name": "r²SCAN", "program": "The DFT code and BoltzTraP2 26.3.1", "known_error": "In our tests on 28 metals, its plasma frequencies missed the measured ones by 13% in the median and were mostly too high, most of all in the magnets Fe and FeSn, at 1.7 and 2.6 times the measured."}, "notes": ["BoltzTraP2 interpolated the bands from 1514 irreducible k-points. The sums over the Fermi surface are at 300 K, without spin–orbit coupling. The plasma frequency is Drude's, unscreened. All electrons are taken to have one mean free path λ, which isn't calculated. Correlations that make electrons heavier are left out.", "These are the figures of the magnetic order that is given, and can change much with that order.", "The remaining notes are on the crystal's structure and ground state.", "r²SCAN can give a metal moments that are too large, or that the real one lacks, and can choose the wrong order."], "caution": "The crystal's structure or ground state is in some doubt; see the notes after the results.", "structure": {"cell": {"a": 11.853, "b": 6.056, "c": 9.02, "beta": 111.55}, "sites": [["Y", "4e", 0, 0.1805, 0.25], ["Y", "8f", 0.1942, 0.1655, 0.6493], ["Sc", "8f", 0.1017, 0.336, 0.951]], "relaxed_in": "r²SCAN", "starting_structure": "a calculated one from the Alexandria database"}, "values": {"plasma_frequency_eV": 2.46, "rms_fermi_velocity_1e5_m_per_s": 2.71, "resistivity_times_mean_free_path_1e-16_ohm_m2": 23.7, "lowest_plasma_frequency_eV": 2.17, "highest_plasma_frequency_eV": 2.95, "resistivity_times_mean_free_path_along_best_axis_1e-16_ohm_m2": 16.9, "resistivity_times_mean_free_path_along_worst_axis_1e-16_ohm_m2": 30.0, "spin_polarisation_of_current_percent": 9}, "ground_state": {"method": "r²SCAN", "program": "dft", "energy_above_hull_meV_per_atom": 39, "magnetic_order": "ferromagnetic", "kind_of_order_is_decided_in_this_method": false}, "notes_on_the_results": {"notes": ["The plasma frequency is 2.95 eV at 17° from a and 2.17 across that direction, with a root mean square of 2.46.", "The resistivity times λ is 16.9 × 10⁻¹⁶ Ω m² at 19° from a, 29.2 at 19° from the normal to the ab plane and 30.0 along b, with a harmonic mean of 23.7.", "The mean plasma frequency is 1.82 eV for the majority spin and 1.66 eV for the minority spin, which add in squares. In these sums the two spins have 0.43 and 0.52 states per eV and atom, with root-mean-square velocities of 2.97 and 2.47 × 10⁵ m/s. With one relaxation time, the current's spin polarisation is 9%, in favour of the majority spin.", "The remaining notes are on the crystal's structure and ground state.", "The magnetic order is undecided, since the lowest states are too close to rank with confidence."]}, "run_times": {"this_property": ["r²SCAN single point with band energies, 8 runs (10 atoms, 384 k-points, spin-polarised): from 48 s (bands at 72 k-points) to 99 s (bands at 757 k-points) on 16 vCPUs (AMD EPYC), summing to 9.1 min.", "BoltzTraP2, band interpolation and Boltzmann transport, 4 runs (10 atoms): from 4 s (18 bands, 72 irreducible k-points) to 13 s (19 bands, 1,514 irreducible k-points) on 4 vCPUs (AMD EPYC), summing to 26 s.", "Together these used 2.5 vCPU-hours."]}}